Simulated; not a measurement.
{"formula": "Mn3FeSi4", "space_group": "R3", "property": "relaxed structure and formation energy", "method": {"name": "r²SCAN", "program": "dft", "known_error": "On magnetic metals in our tests, it missed measured formation enthalpies by 0.08 eV per atom and volumes by 2% on average. Its competing phases and elements may have used one too. Put on one zero, their energies agreed within 0.13 meV per atom in nine of ten, but about one magnetic run in fifty ended in another state."}, "notes": ["A learned potential took the relaxation's first steps, and DFT finished it. No distortion of lower symmetry was looked for, except any that an order of spins or orbitals brings, so the crystal may be unstable against one.", "The hull is built from a list of measured and predicted phases of these elements, in the same method. Most of those were relaxed by a learned potential and then loosely by DFT, which in a few left the potential's cell as it was.", "In our tests the cohesive energies of 22 transition metals missed by 0.4 eV per atom on average, and a compound carries its elements' errors in proportion.", "The states at the Fermi level are averaged over about 0.1 eV.", "A label such as Si1 counts that element's sites, in the structure's order.", "The formation energy is relative to antiferromagnetic δ-Mn (lower in r²SCAN than its usual form), ferromagnetic bcc Fe and diamond Si.", "Our list of phases has no other structure of this formula, so none was compared.", "r²SCAN puts the magnetic metals Cr, Fe and Co too low in energy beside many of their compounds, so one that has been made can seem unstable, most of all where that element is among its competing phases. In our tests, the formation energies of CoSb, Co₂P, Zr₂Co, HfCo₂, FeGe, FeSi and Cr₃Si lay about 0.1 to 0.2 eV per atom above measured ones, but those of Pt's alloys with Cr or Fe (CrPt₃, FePt, FePt₃ and Fe₃Pt) lay about as far below.", "r²SCAN can give a metal moments that are too large, or that the real one lacks, and can choose the wrong order."], "values": {"formation_energy_eV_per_atom": -0.316, "energy_above_hull_meV_per_atom": 21, "cohesive_energy_eV_per_atom": 4.44, "band_gap_eV": 0.0, "states_at_fermi_level_per_eV_per_atom": 0.29, "unenhanced_sommerfeld_coefficient_mJ_per_K2_per_mol_of_atoms": 0.69, "density_g_per_cm3": 5.96, "volume_Å3_per_atom": 11.6, "magnetic_order": "ferromagnetic", "kind_of_order_is_decided_in_this_method": true, "net_moment_μB_per_formula_unit": 7.23, "dimensions_of_bonding": 3, "is_polar": true, "nearest_neighbours_Å": {"Fe–Si": 2.25, "Mn–Si": 2.32}, "neighbours": {"Mn": "7 Si at 2.32 to 2.52 Å, 4 Mn (2 at 2.76 and 2 at 2.77 Å) and 2 Fe at 2.77 and 2.81 Å", "Fe": "7 Si (1 at 2.25, 3 at 2.39 and 3 at 2.51 Å) and 6 Mn (3 at 2.77 and 3 at 2.81 Å)", "Si1": "1 Fe at 2.25 Å and 6 Mn (3 at 2.38 and 3 at 2.52 Å)", "Si2": "5 Mn at 2.32 to 2.52 Å and 2 Fe at 2.39 and 2.51 Å"}, "shortest_distances_of_other_pairs_Å": {"Si–Si": 2.78}, "lowest_mixture_of_other_formulas": [{"formula": "Mn5Si3", "space_group": "P6_3/mcm", "share_of_atoms": 0.5, "formation_energy_eV_per_atom": -0.378, "structure_is_from": "the Materials Project"}, {"formula": "FeSi2", "space_group": "Cmce", "share_of_atoms": 0.375, "formation_energy_eV_per_atom": -0.284, "structure_is_from": "the Materials Project"}, {"formula": "MnSi", "space_group": "P2_13", "share_of_atoms": 0.125, "formation_energy_eV_per_atom": -0.332, "structure_is_from": "the Materials Project"}], "energy_above_that_mixture_meV_per_atom": 21}, "structure": {"cell": {"a": 6.421, "c": 7.794}, "sites": [["Mn", "9b", 0.0199, 0.7624, 0], ["Fe", "3a", 0, 0, 0.5158], ["Si", "3a", 0, 0, 0.2274], ["Si", "9b", 0.106, 0.3984, 0.4295]], "relaxed_in": "r²SCAN", "before_relaxation": {"source": "a calculated one from the Open Quantum Materials Database", "space_group": "R3", "cell": {"a": 6.348, "c": 7.743}, "sites": [["Mn", "9b", 0.0157, 0.7586, 0], ["Fe", "3a", 0, 0, 0.5157], ["Si", "3a", 0, 0, 0.2248], ["Si", "9b", 0.1028, 0.3951, 0.4311]]}}, "notes_on_the_results": {"notes": ["The relaxed crystal is itself among the listed phases, one from OQMD.", "Its electrons could fill whole bands, but these overlap the next by at least 0.70 eV."]}, "run_times": {"relaxation_and_ground_state": ["The learned potential PET-OMat, first guess at the structure, which DFT may not use (8 atoms): 10 s on 4 vCPUs (AMD EPYC).", "r²SCAN single point, 5 runs (8 atoms): from 10 s (108 k-points, spin-polarised) to 20 s (432 k-points, spin-polarised, light settings) on 4 vCPUs (AMD EPYC), summing to 76 s.", "r²SCAN single point, 8 runs (spin-polarised): from 9 s to 36 s (both of those: 16 atoms, 6×6×6 k-mesh, light settings) on 16 vCPUs (AMD EPYC), summing to 2.2 min.", "r²SCAN relaxation, 3 runs (spin-polarised): from 14 s (8 atoms, 432 k-points, 6 steps) to 46 s (16 atoms, 192 k-points, 7 steps) on 16 vCPUs (AMD EPYC), summing to 97 s.", "r²SCAN single point (8 atoms, 432 k-points, spin-polarised, light settings): 2.8 min on 4 vCPUs (AMD EPYC).", "r²SCAN single point, 5 runs (spin-polarised): from 1.7 min (16 atoms, 448 k-points) to 8.6 min (16 atoms, 216 k-points, light settings) on 16 vCPUs, summing to 25 min.", "r²SCAN single point with band energies (8 atoms, 1,024 k-points, bands at 376 k-points, spin-polarised): 32 s on 16 vCPUs (AMD EPYC).", "Together these used 8.1 vCPU-hours."]}}